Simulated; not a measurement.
{"material": "BaZr₀.₂₅Ti₀.₇₅O₃/PbHfO₃ on NdScO₃(001)", "family": "junctions of perovskite oxides", "design": {"substrate": "NdScO3", "face": "001", "first": "BaZr0.25Ti0.75O3", "second": "PbHfO3"}, "junction": "BaZr₀.₂₅Ti₀.₇₅O₃/PbHfO₃ on NdScO₃(001)", "structure": "perovskite", "substrate": "NdScO₃", "face": "(001)", "method": {"program": "dft", "version": "0.2.0 for most permittivities and relaxations of superlattices", "settings": "PAW at 520 eV. Each layer is relaxed in r²SCAN as a strained bulk crystal. Its band edges are those of a dielectric-dependent hybrid, which is PBE0 with its share of exact exchange set once to the inverse of the layer's electronic permittivity in r²SCAN. r²SCAN adds the shifts from a finer k-mesh and from spin–orbit coupling. The potentials at the atoms of an r²SCAN superlattice line up the two layers, whose middles are held while the interfaces relax, and the barriers are the mean of its two interfaces'."}, "check_against_measurements": {"summary": "The barrier for holes was compared with five measured junctions (Schafranek et al., 2011; Treske et al., 2015; Baniecki et al., 2017; Kim et al., 2019; Hoffmann et al., 2026), which are too few for a verdict. Two of the five are photoemission values that their authors think 0.3 and 0.4 eV too small, and two more junctions were left out since laboratories disagree. Its mean error was 0.58 eV in a value, more than the measured values' mean size of 0.34 eV, and 0.43 eV in a change between two junctions, which beats predicting no change (0.73 eV) only through one of the five. Two barriers calculated as 1.1 eV were measured as 0.16 and 0.30 eV, and one calculated as −0.54 eV as 0.15 eV. HSE06, which hadn't been chosen beforehand, did better on the same five, with 0.37 eV in a value and 0.16 eV in a change. The barrier for electrons did worse than predicting no change, with a mean error of 1.2 eV on six junctions, whose values were derived from valence offsets and gaps, or from tunnelling fits that their authors call underestimates (Kim et al., 2017 and 2019; Cho et al., 2021). Alloys and the gaps are unchecked.", "properties": {"barrier for holes": {"bar": "missed, with too few cases, an error in a change of 0.43 eV, against a bar of 0.35 and 0.73 for predicting no change, and an error in a value of 0.58 eV, against a bar of 0.17", "least_change_taken_as_resolved": "0.75 eV"}}, "failed": {"barrier for electrons": "an error in a change of 0.83 eV, against a bar of 0.13 and 0.27 for predicting no change"}}, "warnings": "An alloy is one small ordered cell, the interfaces are undoped, and the atoms don't vibrate. Whether a layer could be grown, or would relax its strain, separate or take another structure, is untested. Each bulk layer keeps a centre of inversion, so a ferroelectric is calculated unpolarised. The superlattice's free planes can polarise. In five junctions with a titanate, barring their moves in the plane changed the r²SCAN line-up by up to 0.05 eV. Relaxed in the DFT code's r²SCAN, eleven alloys' lattice constants lay from 0.1% below to 0.8% above the interpolated ones, so an alloy's strains can be out by that much. Two B cations in equal amounts are in rock-salt order, whose gap may be far from a random alloy's. The layers share an AO plane at one interface and a BO₂ plane at the other, and the barriers are the mean of the two. Those planes leave no charge even where the cations' valences differ, so any electron gas is left out.", "definitions": "The barrier for electrons is the second layer's conduction edge less the first's, and that for holes is the first's valence edge less the second's. Of the four methods, the last is the result, and the only one that the check against measurements speaks of. The substrate only sets the lattice in the plane. Strain is positive under tension, against a lattice that in an alloy is interpolated linearly between calculated ones.", "barriers_from_the_first_layer_into_the_second_eV": {"r²SCAN": {"electrons": 0.954, "holes": -0.458}, "HSE06": {"electrons": 0.72, "holes": -0.752}, "dielectric-dependent hybrid": {"electrons": 0.726, "holes": -0.723}, "that hybrid with spin–orbit coupling": {"electrons": 0.38, "holes": -0.714}}, "calculated_alignment": "staggered (type II)", "layers": [{"material": "BaZr₀.₂₅Ti₀.₇₅O₃", "is_an_ordered_model_of_an_alloy": true, "strains_along_the_cell_vectors_in_the_plane_percent": [-0.7, -0.7], "principal_strains_in_the_plane_percent": [-0.7, -0.7], "strain_along_the_growth_percent": 0.51, "mean_bonds_A": {"Zr–O": 2.087, "Ti–O": 1.994}, "mean_B_O_B_angles_degrees": {"in the plane": 180.0, "across the plane": 180.0}, "electronic_permittivity_r2scan": 5.54, "share_of_exact_exchange": 0.18, "orbitals_of_the_edges_r2scan": {"valence": {"O 2p": 1.0}, "conduction": {"Ti 3d": 0.996}}, "gap_eV": {"r²SCAN": 2.258, "HSE06": 3.328, "dielectric-dependent hybrid": 3.436, "that hybrid with spin–orbit coupling": 3.432}, "structure_before_relaxing_A": {"symbols": ["O", "O", "O", "O", "O", "O", "O", "O", "O", "O", "O", "O", "Zr", "Ti", "Ti", "Ti", "Ba", "Ba", "Ba", "Ba"], "cell": [[5.683, 0.0, 0.0], [0.0, 5.683, 0.0], [0.0, 0.0, 8.128134]], "positions": [[1.278675, 1.562825, -0.203192], [4.120175, 1.278675, 0.203192], [1.562825, 4.404325, -0.203192], [4.404325, 4.120175, 0.203192], [0.284166, 0.0, 2.032033], [2.557334, 2.8415, 2.032033], [1.278675, 1.562825, 4.267259], [4.120175, 1.278675, 3.860875], [1.562825, 4.404325, 4.267259], [4.404325, 4.120175, 3.860875], [-0.284166, 0.0, 6.0961], [3.125666, 2.8415, 6.0961], [0.0, 0.0, 0.0], [2.8415, 2.8415, 0.0], [0.0, 0.0, 4.064067], [2.8415, 2.8415, 4.064067], [2.8415, 0.0, 2.032033], [0.0, 2.8415, 2.032033], [2.8415, 0.0, 6.0961], [0.0, 2.8415, 6.0961]]}, "structure_after_relaxing_A": {"symbols": ["O", "O", "O", "O", "O", "O", "O", "O", "O", "O", "O", "O", "Zr", "Ti", "Ti", "Ti", "Ba", "Ba", "Ba", "Ba"], "cell": [[5.683, 0.0, 0.0], [0.0, 5.683, 0.0], [-1e-06, -2.3e-05, 8.135389]], "positions": [[1.467896, 1.46789, 8.135384], [4.215086, 1.467896, 3e-06], [1.467912, 4.215081, 8.135386], [4.215103, 4.215088, 4e-06], [4e-06, -3e-06, 2.109034], [2.841497, 2.841497, 2.067363], [1.420885, 1.420881, 4.067699], [4.262108, 1.420875, 4.067693], [1.42089, 4.262102, 4.067696], [4.262113, 4.262096, 4.06769], [5.682994, -2e-05, 6.026355], [2.841502, 2.84148, 6.068026], [-0.0, 0.0, 0.0], [2.8415, 2.8415, 0.0], [-1e-06, -1.1e-05, 4.067694], [2.841499, 2.841489, 4.067694], [2.841499, -6e-06, 2.079715], [0.0, 2.841491, 2.079712], [2.8415, -1.7e-05, 6.055674], [-2e-06, 2.841486, 6.055677]]}}, {"material": "PbHfO₃", "is_an_ordered_model_of_an_alloy": false, "strains_along_the_cell_vectors_in_the_plane_percent": [-2.25, -2.25], "principal_strains_in_the_plane_percent": [-2.25, -2.25], "strain_along_the_growth_percent": 2.29, "mean_bonds_A": {"Hf–O": 2.075}, "mean_B_O_B_angles_degrees": {"in the plane": 155.3, "across the plane": 168.9}, "electronic_permittivity_r2scan": 5.83, "share_of_exact_exchange": 0.171, "orbitals_of_the_edges_r2scan": {"valence": {"O 2p": 0.758, "Pb 6s": 0.235}, "conduction": {"O 2s": 0.147, "O 2p": 0.052, "Hf 5s": 0.01, "Hf 5d": 0.044, "Pb 6p": 0.743}}, "gap_eV": {"r²SCAN": 2.753, "HSE06": 3.296, "dielectric-dependent hybrid": 3.44, "that hybrid with spin–orbit coupling": 3.099}, "structure_before_relaxing_A": {"symbols": ["O", "O", "O", "O", "O", "O", "O", "O", "O", "O", "O", "O", "Hf", "Hf", "Hf", "Hf", "Pb", "Pb", "Pb", "Pb"], "cell": [[5.683, 0.0, 0.0], [0.0, 5.683, 0.0], [0.0, 0.0, 8.335198]], "positions": [[1.278675, 1.562825, -0.208386], [4.120175, 1.278675, 0.208386], [1.562825, 4.404325, -0.208386], [4.404325, 4.120175, 0.208386], [0.284142, 0.0, 2.083799], [2.557358, 2.8415, 2.083799], [1.562825, 1.278675, 4.375985], [4.404325, 1.562825, 3.959213], [1.278675, 4.120175, 4.375985], [4.120175, 4.404325, 3.959213], [-0.284142, 0.0, 6.251398], [3.125642, 2.8415, 6.251398], [0.0, 0.0, 0.0], [2.8415, 2.8415, 0.0], [0.0, 0.0, 4.167599], [2.8415, 2.8415, 4.167599], [2.8415, 0.0, 2.083799], [0.0, 2.8415, 2.083799], [2.8415, 0.0, 6.251398], [0.0, 2.8415, 6.251398]]}, "structure_after_relaxing_A": {"symbols": ["O", "O", "O", "O", "O", "O", "O", "O", "O", "O", "O", "O", "Hf", "Hf", "Hf", "Hf", "Pb", "Pb", "Pb", "Pb"], "cell": [[5.683, 0.0, 0.0], [0.0, 5.683, 0.0], [0.0, -0.049629, 8.410313]], "positions": [[1.119635, 1.671623, 8.300074], [3.961135, 1.120249, 0.110239], [1.721865, 4.513123, 8.300074], [4.563365, 3.961749, 0.110239], [0.204695, -0.012407, 2.102578], [2.636805, 2.829093, 2.102578], [1.721865, 1.095434, 4.315395], [4.563365, 1.696437, 4.094918], [1.119635, 3.936934, 4.315395], [3.961135, 4.537937, 4.094918], [5.478305, -0.037221, 6.307735], [3.046195, 2.804279, 6.307735], [-0.0, 0.0, 0.0], [2.8415, 2.8415, 0.0], [0.0, -0.024814, 4.205156], [2.8415, 2.816686, 4.205156], [2.781448, -0.012407, 2.102578], [0.060052, 2.829093, 2.102578], [2.901552, -0.037221, 6.307735], [-0.060052, 2.804279, 6.307735]]}}], "superlattice": {"thicknesses_A": {"BaZr₀.₂₅Ti₀.₇₅O₃": 22.4, "PbHfO₃": 27.3}, "atoms_held": [1, 3, 6, 8, 11, 14, 17, 20, 23, 26, 29, 31, 34, 36, 39, 42, 45, 48, 51, 53, 56, 59, 63, 66, 70, 73, 76, 79, 82, 85, 89, 92, 95, 98, 102, 105, 108, 111, 115, 118], "structure_before_relaxing_A": {"symbols": ["O", "O", "O", "O", "O", "O", "O", "O", "O", "O", "O", "O", "O", "O", "O", "O", "O", "O", "O", "O", "O", "O", "O", "O", "O", "O", "O", "O", "O", "O", "O", "O", "O", "Zr", "Zr", "Zr", "Ti", "Ti", "Ti", "Ti", "Ti", "Ti", "Ti", "Ti", "Ba", "Ba", "Ba", "Ba", "Ba", "Ba", "Ba", "Ba", "Ba", "Ba", "Ba", "O", "O", "O", "O", "O", "O", "O", "O", "O", "O", "O", "O", "O", "O", "O", "O", "O", "O", "O", "O", "O", "O", "O", "O", "O", "O", "O", "O", "O", "O", "O", "O", "O", "O", "O", "O", "O", "O", "O", "Hf", "Hf", "Hf", "Hf", "Hf", "Hf", "Hf", "Hf", "Hf", "Hf", "Hf", "Hf", "Hf", "Pb", "Pb", "Pb", "Pb", "Pb", "Pb", "Pb", "Pb", "Pb", "Pb", "Pb", "Pb", "Pb"], "cell": [[5.683, 0.0, 0.0], [0.0, 5.683, 0.0], [-3e-06, -0.161358, 49.705837]], "positions": [[1.467897, 1.467913, -5e-06], [1.467896, 1.46789, 8.135384], [1.467895, 1.467867, 16.270773], [4.215085, 1.467873, 8.135392], [4.215084, 1.46785, 16.270781], [1.467913, 4.215104, -3e-06], [1.467912, 4.215081, 8.135386], [1.467911, 4.215058, 16.270775], [4.215102, 4.215065, 8.135393], [4.215101, 4.215042, 16.270782], [4e-06, -3e-06, 2.109034], [3e-06, -2.6e-05, 10.244423], [2e-06, -4.9e-05, 18.379812], [2.841497, 2.841497, 2.067363], [2.841496, 2.841474, 10.202752], [2.841495, 2.841451, 18.338141], [1.420885, 1.420881, 4.067699], [1.420884, 1.420858, 12.203088], [1.420883, 1.420835, 20.338477], [4.262108, 1.420875, 4.067693], [4.262107, 1.420852, 12.203082], [4.262106, 1.420829, 20.338471], [1.42089, 4.262102, 4.067696], [1.420889, 4.262079, 12.203085], [1.420888, 4.262056, 20.338474], [4.262113, 4.262096, 4.06769], [4.262112, 4.262073, 12.203079], [4.262111, 4.26205, 20.338468], [5.682994, -2e-05, 6.026355], [5.682993, -4.3e-05, 14.161744], [2.841502, 2.84148, 6.068026], [2.841501, 2.841457, 14.203415], [2.8415, 2.841434, 22.338804], [0.0, -0.0, 0.0], [-1e-06, -2.3e-05, 8.135389], [5.682998, -4.6e-05, 16.270778], [2.841499, 2.841477, 8.135389], [2.841498, 2.841454, 16.270778], [-1e-06, -1.1e-05, 4.067694], [5.682998, -3.4e-05, 12.203083], [5.682997, -5.7e-05, 20.338472], [2.841499, 2.841489, 4.067694], [2.841498, 2.841466, 12.203083], [2.841497, 2.841443, 20.338472], [2.841499, -6e-06, 2.079715], [2.841498, -2.9e-05, 10.215104], [2.841497, -5.2e-05, 18.350493], [0.0, 2.841491, 2.079712], [-1e-06, 2.841468, 10.215101], [5.682998, 2.841445, 18.35049], [2.8415, -1.7e-05, 6.055674], [2.841499, -4e-05, 14.191063], [5.682998, 2.841486, 6.055677], [5.682997, 2.841463, 14.191066], [5.682996, 2.84144, 22.326455], [1.119632, 1.708781, 24.364659], [1.119632, 1.659152, 32.774972], [1.119632, 1.609523, 41.185285], [3.961132, 1.107778, 24.585137], [3.961132, 1.058149, 32.99545], [3.961132, 1.00852, 41.405763], [3.961135, 1.120249, 0.110239], [1.721862, 4.550281, 24.364659], [1.721862, 4.500652, 32.774972], [1.721862, 4.451023, 41.185285], [4.563362, 3.949278, 24.585137], [4.563362, 3.899649, 32.99545], [4.563362, 3.85002, 41.405763], [4.563365, 3.961749, 0.110239], [0.204692, -0.024878, 26.577476], [0.204692, -0.074507, 34.987789], [0.204692, -0.124136, 43.398102], [2.636802, 2.816622, 26.577476], [2.636802, 2.766993, 34.987789], [2.636802, 2.717364, 43.398102], [1.721862, 1.082963, 28.790293], [1.721862, 1.033334, 37.200606], [1.721862, 0.983705, 45.610919], [4.563362, 1.683966, 28.569816], [4.563362, 1.634337, 36.980129], [4.563362, 1.584708, 45.390442], [1.119632, 3.924463, 28.790293], [1.119632, 3.874834, 37.200606], [1.119632, 3.825205, 45.610919], [3.961132, 4.525466, 28.569816], [3.961132, 4.475837, 36.980129], [3.961132, 4.426208, 45.390442], [5.478302, -6.3e-05, 22.37232], [5.478302, -0.049692, 30.782633], [5.478302, -0.099321, 39.192946], [5.478302, -0.14895, 47.603259], [3.046192, 2.791808, 30.782633], [3.046192, 2.742179, 39.192946], [3.046192, 2.69255, 47.603259], [5.682997, -0.012471, 24.474898], [5.682997, -0.0621, 32.885211], [-3e-06, -0.111729, 41.295524], [2.841497, 2.829029, 24.474898], [2.841497, 2.7794, 32.885211], [2.841497, 2.729771, 41.295524], [2.8415, 2.8415, 0.0], [5.682997, -0.037285, 28.680054], [5.682997, -0.086914, 37.090367], [-3e-06, -0.136543, 45.50068], [2.841497, 2.804215, 28.680054], [2.841497, 2.754586, 37.090367], [2.841497, 2.704957, 45.50068], [2.781445, -0.024878, 26.577476], [2.781445, -0.074507, 34.987789], [2.781445, -0.124136, 43.398102], [0.060049, 2.816622, 26.577476], [0.060049, 2.766993, 34.987789], [0.060049, 2.717364, 43.398102], [2.901549, -6.3e-05, 22.37232], [2.901549, -0.049692, 30.782633], [2.901549, -0.099321, 39.192946], [2.901549, -0.14895, 47.603259], [5.622945, 2.791808, 30.782633], [5.622945, 2.742179, 39.192946], [5.622945, 2.69255, 47.603259]]}, "structure_after_relaxing_A": {"symbols": ["O", "O", "O", "O", "O", "O", "O", "O", "O", "O", "O", "O", "O", "O", "O", "O", "O", "O", "O", "O", "O", "O", "O", "O", "O", "O", "O", "O", "O", "O", "O", "O", "O", "Zr", "Zr", "Zr", "Ti", "Ti", "Ti", "Ti", "Ti", "Ti", "Ti", "Ti", "Ba", "Ba", "Ba", "Ba", "Ba", "Ba", "Ba", "Ba", "Ba", "Ba", "Ba", "O", "O", "O", "O", "O", "O", "O", "O", "O", "O", "O", "O", "O", "O", "O", "O", "O", "O", "O", "O", "O", "O", "O", "O", "O", "O", "O", "O", "O", "O", "O", "O", "O", "O", "O", "O", "O", "O", "O", "Hf", "Hf", "Hf", "Hf", "Hf", "Hf", "Hf", "Hf", "Hf", "Hf", "Hf", "Hf", "Hf", "Pb", "Pb", "Pb", "Pb", "Pb", "Pb", "Pb", "Pb", "Pb", "Pb", "Pb", "Pb", "Pb"], "cell": [[5.683, 0.0, 0.0], [0.0, 5.683, 0.0], [-3e-06, -0.161358, 49.705837]], "positions": [[1.15291, 1.539578, 49.650995], [1.467896, 1.46789, 8.135384], [1.467852, 1.46542, 16.274564], [4.215085, 1.467873, 8.135392], [4.215974, 1.466024, 16.278484], [1.684215, 4.366755, 49.605286], [1.467912, 4.215081, 8.135386], [1.468668, 4.21377, 16.269748], [4.215102, 4.215065, 8.135393], [4.216962, 4.211815, 16.273083], [0.012801, -0.035301, 2.113524], [3e-06, -2.6e-05, 10.244423], [-0.014886, -0.015503, 18.391674], [2.820862, 2.845195, 2.105474], [2.841496, 2.841474, 10.202752], [2.821107, 2.844418, 18.332423], [1.401791, 1.360197, 4.092517], [1.420884, 1.420858, 12.203088], [1.367941, 1.382803, 20.342801], [4.292762, 1.378935, 4.083466], [4.262107, 1.420852, 12.203082], [4.211122, 1.44032, 20.318902], [1.430143, 4.196109, 4.106494], [1.420889, 4.262079, 12.203085], [1.363425, 4.26864, 20.366154], [4.21735, 4.218579, 4.095046], [4.262112, 4.262073, 12.203079], [4.19624, 4.230361, 20.346358], [5.677811, -0.024072, 6.03796], [5.682993, -4.3e-05, 14.161744], [2.840568, 2.822518, 6.095813], [2.841501, 2.841457, 14.203415], [2.864088, 2.730737, 22.327802], [-0.006169, 0.008333, -0.057638], [5.682999, -2.3e-05, 8.135389], [5.689871, -0.002026, 16.279749], [2.841499, 2.841477, 8.135389], [2.847082, 2.841368, 16.270294], [5.679926, 0.115601, 4.069403], [5.682998, -3.4e-05, 12.203083], [5.827576, 0.004665, 20.368982], [2.831129, 2.958338, 4.105723], [2.841498, 2.841466, 12.203083], [2.966935, 2.853524, 20.329134], [2.831004, 0.021315, 2.134711], [2.841498, -2.9e-05, 10.215104], [2.870864, 0.000492, 18.349508], [-0.011791, 2.862171, 2.129166], [5.682999, 2.841468, 10.215101], [5.711588, 2.83845, 18.33846], [2.839655, 0.024411, 6.08527], [2.841499, -4e-05, 14.191063], [5.678182, 2.860807, 6.085298], [5.682997, 2.841463, 14.191066], [5.737778, 2.862833, 22.315778], [1.141284, 1.696247, 24.520128], [1.119632, 1.659152, 32.774972], [1.13153, 1.601688, 41.218363], [3.996832, 1.135005, 24.482662], [3.961132, 1.058149, 32.99545], [3.973498, 1.014392, 41.410811], [3.986662, 1.164589, 0.043841], [1.702028, 4.527768, 24.282261], [1.721862, 4.500652, 32.774972], [1.726159, 4.449522, 41.140617], [4.546884, 3.975412, 24.538911], [4.563362, 3.899649, 32.99545], [4.577569, 3.839328, 41.364056], [4.525125, 3.995034, -0.048394], [0.177272, -0.159012, 26.57173], [0.204692, -0.074507, 34.987789], [0.188668, -0.241835, 43.375084], [2.673263, 2.97158, 26.56643], [2.636802, 2.766993, 34.987789], [2.658742, 2.834641, 43.379218], [1.722975, 1.086433, 28.705972], [1.721862, 1.033334, 37.200606], [1.737161, 0.967285, 45.499398], [4.561714, 1.687475, 28.549611], [4.563362, 1.634337, 36.980129], [4.556739, 1.580915, 45.322275], [1.120999, 3.93038, 28.826376], [1.119632, 3.874834, 37.200606], [1.112364, 3.818931, 45.623472], [3.940199, 4.551854, 28.608124], [3.961132, 4.475837, 36.980129], [3.955083, 4.430953, 45.447879], [5.538232, 0.018761, 22.330042], [5.488827, -0.00255, 30.778653], [5.478302, -0.099321, 39.192946], [5.522614, -0.005953, 47.546697], [3.034004, 2.75147, 30.776882], [3.046192, 2.742179, 39.192946], [2.990354, 2.561601, 47.565167], [5.712303, -0.008569, 24.47501], [5.682997, -0.0621, 32.885211], [5.686757, -0.113061, 41.281068], [2.852801, 2.841191, 24.452658], [2.841497, 2.7794, 32.885211], [2.846773, 2.730164, 41.284228], [2.836967, 2.850946, -0.039363], [5.68046, -0.034996, 28.676825], [5.682997, -0.086914, 37.090367], [5.686283, -0.137009, 45.463058], [2.8444, 2.80729, 28.671153], [2.841497, 2.754586, 37.090367], [2.835924, 2.707168, 45.474483], [2.79573, -0.090157, 26.575494], [2.781445, -0.074507, 34.987789], [2.790607, -0.16876, 43.395609], [0.071335, 2.874203, 26.544616], [0.060049, 2.766993, 34.987789], [0.056525, 2.760727, 43.361795], [3.022531, 0.107369, 22.296494], [2.895585, -0.02896, 30.768121], [2.901549, -0.099321, 39.192946], [2.899827, -0.08336, 47.55988], [5.624416, 2.772096, 30.784421], [5.622945, 2.742179, 39.192946], [5.617611, 2.638238, 47.585131]]}}, "run_times": ["r²SCAN relaxation of a strained layer in the DFT code, 4 runs (20 atoms): 51 to 67 s each on 16 vCPUs (AMD EPYC, Intel Xeon).", "r²SCAN bands and permittivity of a strained layer in the DFT code, 2 runs (20 atoms): 67 to 147 s each on 16 vCPUs (AMD EPYC, Intel Xeon).", "r²SCAN, HSE06, dielectric-dependent hybrid and spin–orbit levels of a strained layer in the DFT code, 2 runs (20 atoms): 185 to 219 s each on 16 vCPUs (AMD EPYC, Intel Xeon).", "r²SCAN relaxation of the superlattice (120 atoms): 708 s on 16 vCPUs (Intel Xeon)."]}